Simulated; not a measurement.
{"formula": "Fe6Rh5Ir", "space_group": "Immm", "property": "Mössbauer parameters", "of": {"nucleus": "193Ir"}, "method": {"name": "r²SCAN", "program": "dft", "known_error": "These runs use the DFT code's usual PAW data, as the ground state did."}, "notes": ["The hyperfine field rests on the calculated magnetic order, leaves out its orbital and dipolar parts, which can be as large, and isn't given as a value. It has hardly been tested at this nucleus, and may be several times off.", "Spin–orbit coupling is left out, which can move the gradients at and beside Ir. In our tests it moved some heavy elements' by next to nothing, and Bi's in Bi₂Se₃ by over half.", "The gradients are those of the magnetic state, whose order, uneven filling of the orbitals or slight distortion can give a site a gradient or an asymmetry that the structure's symmetry forbids.", "The remaining notes are on the crystal's structure and ground state.", "r²SCAN puts the magnetic metals Cr, Fe and Co too low in energy beside many of their compounds, so one that has been made can seem unstable, most of all where that element is among its competing phases.", "The magnetic orders were compared without spin–orbit coupling, which is strong on Rh and Ir, and can change which is lowest.", "r²SCAN can give a metal moments that are too large, or that the real one lacks, and can choose the wrong order."], "caution": "The crystal's structure or ground state is in some doubt; see the notes after the results.", "values": {"sites": {"Ir": {"isomer_shift_mm_per_s": 0.15, "quadrupole_splitting_mm_per_s": -0.11, "contact_hyperfine_field_T": null}}}, "structure": {"cell": {"a": 4.236, "b": 5.988, "c": 12.712}, "sites": [["Fe", "4g", 0, 0.2498, 0], ["Fe", "8l", 0, 0.2501, 0.3334], ["Rh", "2b", 0, 0.5, 0.5], ["Rh", "4i", 0, 0, 0.1671], ["Rh", "4j", 0.5, 0, 0.3326], ["Ir", "2c", 0.5, 0.5, 0]], "relaxed_in": "r²SCAN", "starting_structure": "a calculated one from the Alexandria database"}, "ground_state": {"method": "r²SCAN", "program": "dft", "energy_above_hull_meV_per_atom": 7, "magnetic_order": "ferromagnetic"}, "notes_on_the_results": {"notes": ["The parameters are for atoms at rest. Velocities are for the γ ray of 73 keV. The splitting has the sign of eQVzz, for the ground level's tabulated quadrupole moment Q of +751 mb (Stone, IAEA, INDC(NDS)-0833, 2021).", "At Ir, a coarser mesh of k-points changes the quadrupole splitting by 0.06 mm/s.", "So its gradient, in 10²¹ V/m², isn't given as a value: Vzz = −0.72 along b and η = 0.17.", "At Ir the calculation gives a contact hyperfine field of −153.2 T, counted as positive along the crystal's net spin moment.", "By Löwdin's projections in the DFT code, Ir's d orbitals hold 8.17 electrons, and dxy + dx²−y² − (dxz + dyz)/2 − dz² is 0.00, with z along the axis of Vzz. These counts move charge from anions to cations, so they compare only between sites with like neighbours, and to about 0.03 electron. A positive imbalance makes Vzz more positive, but uneven p orbitals, which aren't counted, often outweigh it.", "The isomer shift is against Ir metal, from the density at the nucleus by a straight line that is fitted to the measured shifts of 7 sites. So few sites make the known error itself unsure, and five of them are complex ions, which we calculated in salts of our own choice.", "The remaining notes are on the crystal's structure and ground state.", "The crystal's relaxation moved far from the starting structure."]}, "run_times": {"this_property": ["r²SCAN single point with electric field gradients (12 atoms, 1,125 k-points, spin-polarised): 89 s on 16 vCPUs (Intel Xeon).", "r²SCAN single point with electric field gradients on a coarser k-mesh as a check (12 atoms, 540 k-points, spin-polarised): 4.3 min on 4 vCPUs (Intel Xeon).", "r²SCAN single point (12 atoms, 540 k-points, spin-polarised): 95 s on 16 vCPUs (Intel Xeon).", "Together these used 66 vCPU-minutes."]}}